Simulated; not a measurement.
{"formula": "Mn2HfSnO6", "space_group": "R3", "property": "Mössbauer parameters", "of": {"nucleus": "119Sn"}, "method": {"name": "r²SCAN", "program": "dft", "known_error": "In our tests its isomer shifts missed 27 measured ones by 0.12 mm/s on average, and its splittings were typically a quarter off, and too large for tin(II)."}, "notes": ["The parameters are for atoms at rest. Velocities are for the γ ray of 23.87 keV. They are calculated without the U, on the structure and in the magnetic order that r²SCAN+U gave. The splitting has the sign of eQVzz, for the excited level's tabulated quadrupole moment Q of −132 mb (Stone, IAEA, INDC(NDS)-0833, 2021).", "The hyperfine field rests on the calculated magnetic order, leaves out its orbital and dipolar parts, and isn't given as a value. At Sb in Pd₂MnSb it was 15% too large (Phys. Rev. C 13, OSTI 7362589).", "The isomer shift is against CaSnO₃ or SnO₂, from the density at the nucleus by a straight line that is fitted to the measured shifts of 27 sites. How well it ranks similar crystals hasn't been tested.", "Spin–orbit coupling is left out, which can move the gradients at and beside Hf and Sn. In our tests it moved some heavy elements' by next to nothing, and Bi's in Bi₂Se₃ by over half.", "The gradients are those of the magnetic state, whose order, uneven filling of the orbitals or slight distortion can give a site a gradient or an asymmetry that the structure's symmetry forbids.", "The remaining notes are on the crystal's structure and ground state.", "In our tests on oxides of divalent Mn or Ni, the gap in r²SCAN with a U was mostly too narrow, by up to 1.8 eV.", "r²SCAN+U can choose the wrong magnetic order, or give one to a crystal that really has none."], "structure": {"cell": {"a": 5.393, "c": 14.23}, "sites": [["Mn", "3a", 0, 0, 0], ["Mn", "3a", 0, 0, 0.4967], ["Hf", "3a", 0, 0, 0.2174], ["Sn", "3a", 0, 0, 0.7154], ["O", "9b", 0.0494, 0.6961, 0.2873], ["O", "9b", 0.0486, 0.3509, 0.7862]], "relaxed_in": "r²SCAN+U (U = 1.7 eV on Mn)", "starting_structure": "a calculated one from the Alexandria database"}, "values": {"sites": {"Sn": {"isomer_shift_mm_per_s": 0.11, "quadrupole_splitting_mm_per_s": -0.11, "Vzz_1e21_V_per_m2": 1.34, "asymmetry": 0, "Vzz_axis": "along c", "contact_hyperfine_field_T": null}}}, "ground_state": {"method": "r²SCAN+U", "program": "dft", "energy_above_hull_meV_per_atom": 21, "magnetic_order": "ferrimagnetic"}, "notes_on_the_results": {"notes": ["At Sn the calculation gives a contact hyperfine field of size 5.9 T.", "By Löwdin's projections, Sn's valence shell holds 0.84 s and 1.53 p electrons, of which the p orbital along the axis of Vzz holds 0.51 electrons, and the two across it 0.51 each on average. These counts move charge from anions to cations, so they compare only between sites with like neighbours, and to about 0.03 electron. In our tests an imbalance of under 0.2 electron followed the gradient poorly. In a few test crystals an s electron was worth about +3.6 mm/s of shift, and a p electron −0.4.", "The remaining notes are on the crystal's structure and ground state.", "Its opposed Mn moments are equal, as in an antiferromagnet, and it counts as ferrimagnetic only because no symmetry relates their sites."]}, "run_times": {"this_property": ["r²SCAN single point, 2 runs (10 atoms, spin-polarised): 11 s (98 k-points) and 29 s (7×7×7 k-mesh) on 4 vCPUs (AMD EPYC).", "r²SCAN single point with electric field gradients (10 atoms, 7×7×7 k-mesh, spin-polarised): 49 s on 4 vCPUs (AMD EPYC).", "r²SCAN single point (10 atoms, 7×7×7 k-mesh, spin-polarised): 60 s on 4 vCPUs (AMD EPYC).", "Together these used 9.9 vCPU-minutes."]}}